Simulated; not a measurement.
{"formula": "Sc3ZnO", "space_group": "Pm-3m", "property": "phonon-limited electrical resistivity", "method": {"name": "Harmonic phonons and their coupling to the electrons by linear response in r²SCAN, without spin–orbit coupling, and then the Boltzmann equation, whose result our own script scales to the converged plasma energy", "program": "dft", "known_error": "In our tests it gave 0.35 to 1.6 times the measured resistivities of 37 compounds, and typically 0.85 times."}, "notes": ["The mesh of phonons stands for a supercell 13 Å wide. The electrons' smearing of 0.4 eV, with which the phonons were calculated, can hide a weak charge-density wave. For the sums over the Fermi surface, the phonons and their coupling were interpolated onto a much denser mesh.", "The wire is a square one along an edge of the cubic cell, whose walls scatter every electron diffusely. Wires in other directions may differ: in our two tests on cubic metals, they gave up to 7% more in NiAl, and about twice as much in ReO₃.", "In our tests on 20 superconductors, λ in r²SCAN was typically 1.5 times the value inferred from experiment."], "caution": "Some of these results are doubtful; see the notes after them.", "values": {"resistivity_300K_microohm_cm": 24, "resistivity_rise_300K_percent_per_K": 0.41, "resistivity_77K_microohm_cm": 2.2, "resistivity_of_8nm_wire_along_best_of_three_axes_300K_microohm_cm": 39, "current_weighted_mean_free_path_300K_nm": 9.3, "drude_lifetime_300K_fs": 23, "electronic_thermal_conductivity_by_wiedemann_franz_300K_W_per_m_K": 31, "plasma_energy_eV": 3.0, "root_mean_square_fermi_speed_1e6_m_per_s": 0.37, "states_of_both_spins_at_fermi_level_per_eV_per_atom": 0.42, "electron_phonon_coupling_lambda": 0.2, "transport_electron_phonon_coupling": 0.22, "phonon_energy_below_which_half_of_the_transport_coupling_lies_meV": 27, "phonon_energy_below_which_half_of_the_resistivity_at_77K_lies_meV": 22}, "structure": {"cell": {"a": 4.346}, "sites": [["Sc", "3c", 0, 0.5, 0.5], ["Zn", "1a", 0, 0, 0], ["O", "1b", 0.5, 0.5, 0.5]], "relaxed_in": "r²SCAN", "starting_structure": "a calculated one from the Open Quantum Materials Database"}, "ground_state": {"method": "r²SCAN", "program": "dft", "energy_above_hull_meV_per_atom": 0, "magnetic_order": "none"}, "notes_on_the_results": {"notes": ["In μΩ cm, the resistivity is 1207 times the transport coupling, λ_tr, over the square of the plasma energy in eV, times 0.89 for how fully 300 K excites the phonons, and times 0.94 for the rest: the current favours the states that scatter least, and the bands change within kT of the Fermi level. The rise with temperature and the value at 77 K are by Ziman's formula, which at 77 K lay 10 to 80% above the full Boltzmann equation in our tests.", "The mean free path isn't scaled to the converged plasma energy, and its convergence with the mesh for the Fermi surface wasn't checked. With an eighth of the points on the mesh for the Fermi surface, the resistivity comes out within 1%, and the wire's differs by under 1%. The full mesh's density of states is within 3% of the converged one. The phonons' own mesh wasn't refined. The phonons were calculated directly at none of the wavevectors that would double the primitive cell, so an instability there could be missed."]}, "run_times": {"this_property": ["r²SCAN single point, 2 runs (5 atoms): 4 s (108 k-points) and 7 s (1,024 k-points) on 4 vCPUs (Intel Xeon 6975P-C).", "r²SCAN relaxation (5 atoms, 500 k-points, 2 steps): 6 s on 4 vCPUs (Intel Xeon Platinum 8259CL).", "r²SCAN DFPT electron–phonon coupling with its ground state, Boltzmann resistivity and Eliashberg equations (5 atoms, 9×9×9 k-mesh, 3×3×3 q-mesh, 22×22×22 fine k- and q-mesh): 2.7 min on 16 vCPUs (AMD EPYC).", "Together these used 45 vCPU-minutes."]}}